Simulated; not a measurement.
{"formula": "BaSr4O5", "space_group": "C2/m", "property": "surface energy and band edges", "of": {"face": "(3 1 -2)", "termination": "BaSr4O5, with BaSr4O5 at 2.62 Å beneath it as cut"}, "method": {"name": "r²SCAN on a slab, with HSE06 for the band edges that are marked so", "program": "dft", "known_error": "In our tests on ten faces, ionisation energies were on average 0.4 eV off in HSE06 and 0.8 in r²SCAN, and up to 1.1 and 1.7 too low (MgO), and seven faces' affinities 0.3 and 0.4 eV off on average, and up to 0.9 and 1.2; the surface energy is untested."}, "notes": ["The band edges are the crystal's own, and leave out the face's states in the gap.", "The cut breaks 11.7 Sr–O (2.54 to 2.63 Å) and 2.9 Ba–O (2.71 Å) bonds per nm², for the two new faces together.", "The slab is bare and stoichiometric. A learned potential (PET-OMat) chose its cut and starting positions, from which r²SCAN relaxed it, with its middle held. A reconstruction may have been missed.", "The remaining notes are on the crystal's structure and ground state.", "The gap in r²SCAN is typically 20 to 30% too narrow, by our tests."], "caution": "Some of these results are doubtful; see the notes after them.", "structure": {"cell": {"a": 12.295, "b": 3.698, "c": 9.095, "beta": 119.55}, "sites": [["Ba", "2a", 0, 0, 0], ["Sr", "4i", 0.1982, 0, 0.7963], ["Sr", "4i", 0.399, 0, 0.5952], ["O", "2c", 0, 0, 0.5], ["O", "4i", 0.2038, 0, 0.309], ["O", "4i", 0.3943, 0, 0.108]], "relaxed_in": "r²SCAN", "starting_structure": "a calculated one from the Alexandria database", "slab": {"atoms": 60, "thickness_A": 15.7, "surface_cell": {"a": 8.28, "b": 8.29, "gamma": 90.0}}}, "values": {"surface_energy_J_per_m2": 0.55, "ionisation_energy_eV": 3.84, "electron_affinity_eV": 0.42, "ionisation_energy_hse06_eV": 4.46, "electron_affinity_hse06_eV": 0.06, "gap_at_face_eV": 2.91, "filled_surface_states_above_valence_top_eV": 0.22, "empty_surface_states_below_conduction_bottom_eV": 0.29, "tensile_surface_stress_averaged_over_directions_N_per_m": 1.7, "outer_atoms_move_out_from_slab_middle_A": {"O": -0.1, "Sr": -0.07, "Ba": 0.18}}, "ground_state": {"method": "r²SCAN", "program": "dft", "energy_above_hull_meV_per_atom": 17, "magnetic_order": "none"}, "notes_on_the_results": {"notes": ["The lowest of the face's empty states lies only 0.72 eV under the vacuum level, and so may reach well outside the face."]}, "run_times": {"this_property": ["The learned potential PET-OMat, first guess at the structure, which DFT may not use (10 atoms): 8 s on 4 vCPUs (AMD EPYC).", "The learned potential PET-OMat, screening and relaxations of candidate slabs, 3 runs (at most 128 atoms): from 40 s (1 face) to 3.1 min (18 faces) on 16 vCPUs, summing to 4.5 min.", "r²SCAN relaxation in a fixed cell (40 atoms, 4 k-points, cell with vacuum, 4 steps): 83 s on 4 vCPUs (Intel Xeon Platinum 8488C).", "r²SCAN single point, 3 runs: from 11 s (10 atoms, 90 k-points) to 83 s (40 atoms, 9 k-points, cell with vacuum) on 4 vCPUs (Intel Xeon), summing to 1.8 min.", "r²SCAN relaxation in a fixed cell, 5 runs (cell with vacuum): from 23 s (40 atoms, 5 k-points, 4 steps) to 74 s (90 atoms, 4 k-points, 7 steps) on 16 vCPUs (Intel Xeon), summing to 3.9 min.", "r²SCAN single point, 7 runs (cell with vacuum): from 14 s (40 atoms, 12 k-points) to 56 s (60 atoms, 12 k-points) on 16 vCPUs, summing to 3.8 min.", "r²SCAN single point, 2 runs: 19 s (10 atoms, 78 k-points) and 61 s (40 atoms, 4 k-points, cell with vacuum) on 4 vCPUs (Intel Xeon).", "r²SCAN single point with band energies, 3 runs (cell with vacuum): from 47 s (60 atoms, 9 k-points, bands at 20 k-points) to 86 s (60 atoms, 12 k-points, bands at 15 k-points) on 16 vCPUs, summing to 3.1 min.", "r²SCAN single point with band energies, 2 runs (10 atoms, bands at 1 k-point): 8 s (54 k-points) and 11 s (30 k-points) on 4 vCPUs (Intel Xeon).", "HSE06 single point with band energies (10 atoms, 30 k-points, bands at 3 k-points): 12 s on 16 vCPUs (Intel Xeon).", "HSE06 single point, 3 runs (4 k-points, cell with vacuum): from 31 s to 2.0 min (both of those: 40 atoms) on 16 vCPUs, summing to 4.3 min.", "Together these used 5.6 vCPU-hours.", "These runs were for 3 cuts of its faces together."]}}